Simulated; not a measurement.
{"formula": "FeNiGe4", "space_group": "I4/mcm", "property": "magnetic ordering temperature, exchange couplings and magnons", "method": {"name": "r²SCAN linear response, with a classical Monte Carlo", "program": "The DFT code and UppASD 6.0.2"}, "notes": ["The spins are turned slightly, with all the electrons free to relax, and the energy is mapped on E = −Σ J e·e over pairs of unit vectors, so a positive J favours parallel spins.", "The Curie–Weiss temperature is much rougher than an ordering temperature, and can have the wrong sign where couplings compete.", "A coupling's neighbours are the number of such pairs that an atom of its first site has, on average.", "The remaining notes are on the crystal's structure and ground state.", "r²SCAN puts the magnetic metals Cr, Fe and Co too low in energy beside many of their compounds, so one that has been made can seem unstable, most of all where that element is among its competing phases.", "r²SCAN can give a metal moments that are too large, or that the real one lacks, and can choose the wrong order."], "caution": "Some of these results are doubtful; see the notes after them.", "values": {"neel_temperature_K": 527, "mean_field_temperature_K": 741, "curie_weiss_temperature_K": -916, "model_keeps_the_order": true, "magnon_bandwidth_meV": 264, "fastest_magnon_speed_km_per_s": 140, "slowest_magnon_speed_km_per_s": 89, "mean_spins_with_what_they_induce_μB": {"Fe": 1.48}, "chief_couplings": [{"pair": "Fe–Fe", "distance_Å": 4.09, "neighbours": 4, "spins": "opposed", "J_meV": -42.0}, {"pair": "Fe–Fe", "distance_Å": 5.19, "neighbours": 2, "spins": "opposed", "J_meV": 3.8}, {"pair": "Fe–Fe", "distance_Å": 5.78, "neighbours": 4, "spins": "parallel", "J_meV": -3.4}, {"pair": "Fe–Fe", "distance_Å": 6.6, "neighbours": 8, "spins": "parallel", "J_meV": -2.1}, {"pair": "Fe–Fe", "distance_Å": 7.76, "neighbours": 8, "spins": "opposed", "J_meV": -4.8}, {"pair": "Fe–Fe", "distance_Å": 9.68, "neighbours": 8, "spins": "opposed", "J_meV": -1.8}]}, "structure": {"cell": {"a": 5.777, "c": 10.377}, "sites": [["Fe", "4a", 0, 0, 0.25], ["Ni", "4c", 0, 0, 0], ["Ge", "16l", 0.1564, 0.6564, 0.1283]], "relaxed_in": "r²SCAN", "starting_structure": "a calculated one from the Alexandria database"}, "ground_state": {"method": "r²SCAN", "program": "dft", "energy_above_hull_meV_per_atom": 178, "magnetic_order": "antiferromagnetic"}, "notes_on_the_results": {"notes": ["The state that began with all its spins parallel has lost its moments, and lies 104 meV per spin above this order in r²SCAN, which is far less than parallel spins do in the model. So its spins don't follow the model, and none of these values can be relied on.", "In this calculation it is a metal.", "All of one atom's couplings add up to: Fe +192 meV. In such a sum each counts as positive where it favours this order. The model fades them out between 12 and 24 Å, and each sum is of the faded ones, though the chief couplings are given whole. In the model, parallel spins lie 214 meV per spin above this order, with the structure held.", "In the model this order is stable against every small turn, so no spiral, canting or other order lies lower.", "The magnons are from linear spin-wave theory without anisotropy. The higher magnons would be broadened by the electrons' spin flips.", "The response is on a k-mesh of 600 points, with a smearing of 0.1 eV.", "A metal's distant couplings converge slowly. In our test on 142 metals of up to 16 atoms, by the force theorem, a k-mesh 1.5 times as fine, with the couplings faded out by 36 Å, changed the mean-field temperature by a median 1%. It changed those stiffnesses and magnon speeds that we would give as values by a median 3%, and one in ten by over 14%, and it reversed the order's stability against small turns in 9 of the metals."]}, "run_times": {"this_property": ["r²SCAN single point (12 atoms, 5×5×5 k-mesh, spin-polarised, light settings): 18 s on 4 vCPUs (Intel Xeon).", "r²SCAN single point with exchange couplings (12 atoms, 600 k-points, spin-polarised): 6.3 min on 8 vCPUs (Intel Xeon).", "UppASD, classical Heisenberg Monte Carlo temperature scan with the model's ground state and spin waves (2 spins and 660 couplings per cell, supercells of some thousands of spins): 5.2 min on 2 vCPUs (AMD EPYC).", "Together these used 62 vCPU-minutes."]}}